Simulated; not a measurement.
{"material": "amorphous SiO₂/largely crystalline HfO₂ with an oxide layer of 50% La and 50% Zr, at 3.6×10¹⁴ cations/cm²", "family": "thinner and thicker dipole layers between amorphous silica and largely crystalline hafnia", "design": {"dopant": "La", "codopant": "Zr", "share": 50, "cations": 4}, "added_cations_1e14_per_cm2": {"La": 1.81, "Zr": 1.81}, "method": "Learned potentials made this structure. NEP89 quenched the two films, and PET-MAD relaxed them, and then, with every mass set to 25 u, melted the middle of the stack at 5000 K, held it at 3200 K for 4.5 ps, cooled it to 1400 K in 9 ps and then to 100 K, and relaxed it. r²SCAN at 500 eV (PAW, Γ point, dipole correction) then relaxed it for up to 12 steps, towards 0.12 eV/Å. Atoms tagged 0 stayed where the potentials put them, and those tagged 2 moved as one body. The undoped stacks' and crystalline oxides' values were calculated beforehand in the DFT code, with the same PAW files. A threshold shift is the vacuum step of a blank, which is the same stack with a layer of HfO₂, less this stack's. The blank's layer has as many cations as this one. What HSE06 adds to the blank is taken from a blank with eight. No cell was tested for whether bonds still join the silica to the hafnia.", "check_against_measurements": "At this dose the method failed its check. With La, Al and Y, mean shifts from the blank were 0.165 V off, where predicting no shift gives 0.166, though the three came out in the measured order. From the stack with no layer, which wasn't the check's zero, they were 0.05 V off. The measured values were interpolated or scaled from other doses, and the other elements and quantities are unchecked at this one. Measured with La alone, in other stacks: −55 mV for each 10¹⁴/cm² (Suarez-Segovia et al., IEEE Electron Device Letters), and −0.35 V from a cap of unknown dose (Sato et al., VLSI Symposium 2008). No measured shift was compared for Zr.", "limits": "There is no silicon channel, gate metal or fixed charge, and the layer was put at the interface by hand. The potentials have no explicit long-range electrostatics. PET-MAD's energies favour large dipoles more than r²SCAN's do, so it probably exaggerates differences between layers. The slab's free faces can set its gap. The melt's height is fixed by an assumed volume for each oxide, which the added thickness mostly repeats.", "note": "This is one small glass. Its step scatters from glass to glass by 0.6 to 1.2 V, depending on the layer, so only the mean of many is a prediction. A state's shares are as the DFT code divides it among the atoms, and another division would give other shares.", "zero_of_the_shifts": "The blank only adds HfO₂ to HfO₂, which should shift nothing, yet its vacuum step lies 0.21 ± 0.05 V from that of the stack with no layer, for an unknown cause. So the zero of these shifts is unsure by about that much, and those from the blank were mostly more negative than the measured ones.", "threshold_shift_of_all_cells_V": {"mean": -0.257, "standard_error": 0.071, "cells": 127, "mean_from_the_stack_with_no_layer": -0.046}, "r2SCAN": {"vacuum_step_hafnia_less_silica_eV": 0.278, "slab_gap_eV": 3.675, "highest_filled_state_shares": {"O": 0.96, "Si": 0.0, "Hf": 0.04, "La": 0.0, "Zr": 0.0}, "lowest_empty_state_shares": {"O": 0.57, "Si": 0.11, "Hf": 0.19, "La": 0.06, "Zr": 0.07}, "threshold_shift_V": -1.946, "largest_force_left_eV_per_angstrom": 0.118, "dopants": {"La": {"effective_coordination_number": 4.84, "oxygen_bond_angstrom": 2.392, "share_of_its_oxygens_on_Si": 0.44, "share_of_its_oxygens_on_Hf": 0.56}, "Zr": {"effective_coordination_number": 4.75, "oxygen_bond_angstrom": 2.044, "share_of_its_oxygens_on_Si": 0.3, "share_of_its_oxygens_on_Hf": 0.7}}, "Si_O_Si_bridges": 44, "oxygens_on_one_Si": 8, "O_O_bonds": 0}, "structure_from_the_learned_potentials": {"cell_angstrom": [10.5, 10.5, 28.0], "elements": "O O O Si O O Si O O Si Si Si O O Si Si O Si O Si O Si Si Si O O Si O Si O O O Si Si O O Si O O Si O O Si O O O O O O O O O O Si O Si Si O O Si O O O O O O O O Si O O O O O O O Hf Hf Hf Hf Hf Hf O Hf O Hf O O O O Hf O Hf O O O Hf O O Hf O O O O O O Hf Hf O O O O Hf Hf O O O O O O O O O O Hf O O O O O Hf Hf Hf Hf O Hf O Hf O O O O O Hf O O O O O O O La Zr La Zr", "tags": "10010000100000111011110111110010001010000100001011110011000110000111010121122221211111121222112222112211111121212121211121222121221122221212122111111111111", "positions_angstrom": [[0.598, 10.218, 13.477], [1.394, 6.51, 7.517], [8.62, 4.161, 5.26], [0.343, 6.726, 11.14], [8.257, 10.079, 8.799], [5.277, 7.773, 5.732], [3.845, 8.242, 6.299], [9.301, 0.424, 6.698], [5.111, 8.459, 10.134], [4.896, 7.31, 9.01], [1.675, 0.043, 8.885], [8.517, 4.153, 8.388], [9.757, 8.275, 7.431], [2.667, 0.768, 7.848], [8.141, 9.514, 10.35], [7.154, 1.696, 11.069], [3.601, 3.267, 14.313], [6.628, 7.547, 6.585], [4.203, 6.029, 9.798], [3.382, 0.928, 11.127], [4.086, 1.84, 10.009], [6.289, 6.725, 13.125], [4.367, 3.67, 6.302], [4.569, 8.596, 11.656], [9.427, 9.784, 11.407], [9.491, 5.989, 11.632], [8.118, 6.27, 10.79], [0.566, 7.908, 12.214], [2.022, 5.938, 6.134], [6.277, 7.185, 8.152], [7.962, 7.884, 10.398], [3.202, 4.806, 6.168], [3.911, 0.792, 6.838], [8.727, 9.536, 7.349], [6.467, 2.475, 9.764], [3.847, 7.892, 7.903], [10.125, 9.11, 12.756], [3.892, 2.138, 5.88], [4.679, 3.568, 7.892], [0.535, 7.675, 8.238], [0.061, 2.708, 6.428], [8.686, 2.147, 11.136], [7.195, 4.681, 5.93], [7.486, 8.92, 6.518], [1.434, 8.998, 8.481], [0.747, 5.16, 5.418], [9.155, 8.83, 14.032], [3.81, 9.864, 6.057], [10.463, 7.245, 9.662], [7.013, 0.035, 10.91], [5.697, 8.229, 12.76], [1.147, 3.583, 13.341], [7.202, 4.192, 7.468], [10.064, 4.243, 6.079], [6.858, 6.024, 11.764], [3.246, 5.93, 11.152], [5.148, 2.332, 8.82], [7.341, 6.294, 5.869], [0.371, 0.977, 8.684], [2.724, 3.436, 12.991], [2.065, 0.214, 10.443], [2.702, 7.331, 5.545], [9.688, 4.899, 7.531], [8.979, 2.593, 8.504], [5.714, 4.137, 5.452], [1.645, 5.833, 10.895], [0.612, 7.891, 16.021], [8.167, 5.128, 9.641], [9.943, 1.676, 7.553], [3.453, 7.408, 11.844], [5.21, 1.019, 7.834], [4.114, 10.159, 11.876], [10.024, 0.984, 22.74], [3.183, 10.244, 19.099], [9.988, 0.121, 19.038], [1.275, 3.377, 20.724], [3.028, 4.794, 21.206], [1.275, 2.132, 22.312], [8.281, 7.376, 22.315], [2.334, 6.986, 16.502], [6.527, 4.795, 21.205], [6.899, 3.311, 17.301], [3.067, 4.902, 19.102], [8.159, 0.462, 18.232], [0.366, 2.501, 17.742], [4.99, 8.663, 18.609], [8.849, 9.833, 16.54], [8.286, 8.626, 20.733], [5.808, 8.513, 16.588], [1.277, 5.905, 20.925], [10.028, 10.04, 21.218], [1.278, 8.626, 20.732], [1.301, 4.1, 18.574], [8.136, 1.769, 16.64], [10.031, 8.673, 22.695], [3.026, 8.674, 22.688], [8.276, 2.129, 22.31], [3.025, 3.427, 22.68], [3.26, 8.408, 15.373], [4.931, 4.522, 15.125], [10.026, 3.425, 22.686], [4.776, 0.656, 20.922], [8.405, 7.257, 17.173], [6.589, 9.872, 19.019], [2.648, 2.298, 18.751], [8.598, 4.424, 17.11], [8.251, 5.847, 18.496], [4.801, 5.506, 18.163], [4.778, 5.909, 20.917], [3.474, 7.391, 18.084], [6.524, 3.426, 22.676], [1.359, 0.221, 16.588], [3.024, 10.043, 21.214], [4.694, 9.74, 15.554], [3.031, 6.232, 22.734], [6.638, 4.648, 19.043], [8.278, 0.652, 20.926], [10.058, 5.087, 19.14], [9.241, 1.906, 14.106], [1.177, 5.113, 16.845], [3.026, 0.986, 22.736], [5.128, 5.766, 13.658], [1.274, 0.654, 20.927], [4.774, 3.382, 20.722], [6.526, 10.043, 21.214], [4.814, 3.298, 17.587], [6.528, 6.232, 22.733], [4.602, 0.405, 17.092], [8.282, 3.377, 20.724], [8.279, 5.905, 20.922], [0.114, 9.654, 15.517], [4.557, 1.646, 18.734], [4.775, 2.132, 22.306], [4.779, 7.378, 22.312], [10.027, 6.23, 22.738], [10.028, 4.792, 21.21], [6.512, 1.951, 12.548], [1.278, 7.377, 22.316], [6.672, 1.86, 18.739], [6.529, 8.674, 22.686], [6.049, 7.038, 18.794], [4.777, 8.631, 20.73], [6.524, 0.986, 22.734], [1.367, 0.766, 18.471], [6.156, 5.24, 16.622], [3.433, 4.539, 11.972], [2.735, 1.954, 12.2], [6.37, 3.036, 15.242], [3.685, 5.532, 16.279], [6.472, 10.225, 14.71], [7.356, 6.902, 14.291], [0.063, 1.782, 12.164], [7.692, 8.264, 15.689], [10.209, 3.442, 15.765], [7.304, 1.532, 14.359]]}, "structure_after_r2SCAN": {"cell_angstrom": [10.5, 10.5, 28.0], "elements": "O O O Si O O Si O O Si Si Si O O Si Si O Si O Si O Si Si Si O O Si O Si O O O Si Si O O Si O O Si O O Si O O O O O O O O O O Si O Si Si O O Si O O O O O O O O Si O O O O O O O Hf Hf Hf Hf Hf Hf O Hf O Hf O O O O Hf O Hf O O O Hf O O Hf O O O O O O Hf Hf O O O O Hf Hf O O O O O O O O O O Hf O O O O O Hf Hf Hf Hf O Hf O Hf O O O O O Hf O O O O O O O La Zr La Zr", "tags": "10010000100000111011110111110010001010000100001011110011000110000111010121122221211111121222112222112211111121212121211121222121221122221212122111111111111", "positions_angstrom": [[0.814, 10.407, 13.204], [1.394, 6.51, 7.517], [8.62, 4.161, 5.26], [0.406, 6.745, 11.14], [8.257, 10.079, 8.799], [5.277, 7.773, 5.732], [3.845, 8.242, 6.299], [9.301, 0.424, 6.698], [5.114, 8.495, 10.091], [4.896, 7.31, 9.01], [1.675, 0.043, 8.885], [8.517, 4.153, 8.388], [9.757, 8.275, 7.431], [2.667, 0.768, 7.848], [8.196, 9.56, 10.353], [7.209, 1.755, 11.04], [3.659, 3.42, 14.32], [6.628, 7.547, 6.585], [4.231, 6.032, 9.772], [3.427, 0.956, 11.125], [4.08, 1.876, 9.988], [6.405, 6.839, 13.075], [4.367, 3.67, 6.302], [4.621, 8.633, 11.631], [9.574, 9.86, 11.243], [9.551, 6.015, 11.635], [8.181, 6.31, 10.774], [0.661, 7.972, 12.148], [2.022, 5.938, 6.134], [6.277, 7.185, 8.152], [8.036, 7.929, 10.397], [3.202, 4.806, 6.168], [3.911, 0.792, 6.838], [8.727, 9.536, 7.349], [6.488, 2.474, 9.716], [3.847, 7.892, 7.903], [10.309, 9.274, 12.603], [3.892, 2.138, 5.88], [4.679, 3.568, 7.892], [0.535, 7.675, 8.238], [0.061, 2.708, 6.428], [8.744, 2.192, 11.036], [7.195, 4.681, 5.93], [7.486, 8.92, 6.518], [1.434, 8.998, 8.481], [0.747, 5.16, 5.418], [9.34, 9.112, 13.88], [3.81, 9.864, 6.057], [10.495, 7.202, 9.649], [7.084, 0.084, 10.938], [5.798, 8.335, 12.68], [1.282, 3.75, 13.158], [7.202, 4.192, 7.468], [10.064, 4.243, 6.079], [6.908, 6.077, 11.713], [3.32, 5.956, 11.148], [5.148, 2.332, 8.82], [7.341, 6.294, 5.869], [0.371, 0.977, 8.684], [2.864, 3.505, 12.947], [2.096, 0.266, 10.431], [2.702, 7.331, 5.545], [9.688, 4.899, 7.531], [8.979, 2.593, 8.504], [5.714, 4.137, 5.452], [1.714, 5.854, 10.912], [0.838, 8.465, 15.936], [8.218, 5.148, 9.633], [9.943, 1.676, 7.553], [3.522, 7.434, 11.83], [5.21, 1.019, 7.834], [4.163, 10.193, 11.847], [10.34, 1.609, 22.396], [3.503, 10.854, 18.748], [10.3, 0.653, 18.694], [1.591, 4.002, 20.38], [3.344, 5.419, 20.862], [1.591, 2.756, 21.968], [8.597, 8.001, 21.971], [2.588, 7.536, 16.244], [6.843, 5.42, 20.861], [7.228, 3.898, 17.023], [3.371, 5.494, 18.763], [8.457, 1.017, 17.94], [0.641, 3.056, 17.476], [5.263, 9.261, 18.272], [8.974, 10.366, 16.236], [8.602, 9.25, 20.389], [5.938, 8.949, 16.241], [1.593, 6.53, 20.581], [10.344, 10.665, 20.874], [1.595, 9.251, 20.388], [1.619, 4.662, 18.237], [8.494, 2.356, 16.382], [10.347, 9.298, 22.351], [3.342, 9.299, 22.344], [8.592, 2.754, 21.966], [3.341, 4.052, 22.336], [3.446, 8.89, 15.018], [5.004, 4.713, 15.108], [10.342, 4.05, 22.342], [5.092, 1.281, 20.577], [8.664, 7.834, 16.895], [6.861, 10.47, 18.673], [2.96, 2.872, 18.382], [8.897, 5.018, 16.811], [8.588, 6.43, 18.21], [5.108, 6.137, 17.87], [5.094, 6.534, 20.573], [3.731, 8.003, 17.796], [6.84, 4.051, 22.332], [1.562, 0.788, 16.244], [3.341, 10.668, 20.87], [4.888, 10.214, 15.192], [3.347, 6.857, 22.39], [6.944, 5.248, 18.715], [8.595, 1.277, 20.582], [10.402, 5.702, 18.803], [9.516, 2.095, 13.905], [1.436, 5.596, 16.467], [3.342, 1.611, 22.392], [5.226, 5.91, 13.587], [1.59, 1.279, 20.583], [5.09, 4.007, 20.378], [6.842, 10.668, 20.87], [5.089, 3.811, 17.179], [6.844, 6.857, 22.389], [4.907, 0.905, 16.72], [8.598, 4.002, 20.38], [8.595, 6.53, 20.578], [0.277, 10.152, 15.302], [4.849, 2.173, 18.376], [5.091, 2.757, 21.962], [5.096, 8.003, 21.968], [10.343, 6.855, 22.394], [10.344, 5.417, 20.866], [6.599, 2.14, 12.482], [1.594, 8.002, 21.972], [6.945, 2.432, 18.416], [6.845, 9.299, 22.342], [6.341, 7.652, 18.474], [5.094, 9.256, 20.386], [6.84, 1.61, 22.39], [1.658, 1.342, 18.128], [6.385, 5.734, 16.309], [3.585, 4.554, 11.902], [2.881, 1.985, 12.239], [6.661, 3.468, 14.996], [3.923, 6.073, 16.072], [6.73, 10.555, 14.427], [7.56, 7.152, 14.116], [0.199, 1.956, 11.95], [7.829, 8.685, 15.391], [10.474, 3.918, 15.465], [7.58, 1.876, 14.263]]}, "run_times": ["melt and quench of 2 cells with the learned potential PET-MAD, 64 runs (155 atoms): 3,767 to 5,596 s each on 4 vCPUs (AMD EPYC, Intel Xeon).", "r²SCAN relaxation, 128 runs (155 atoms): 109 to 782 s each on 16 vCPUs (AMD EPYC, Intel Xeon).", "HSE06 single point, 3 runs (155 atoms): 532 to 714 s each on 16 vCPUs (AMD EPYC, Intel Xeon)."]}